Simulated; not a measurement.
{"formula": "MnBO3", "space_group": "C2/c", "property": "lattice thermal conductivity", "of": {"temperature_K": 600}, "method": {"name": "the phonons' Boltzmann equation with three-phonon, four-phonon and isotope scattering but none by spins, and wave-like tunnelling between branches, on forces from r²SCAN+U", "program": "The DFT code, phono3py 4.13 and FourPhonon 1.3, with our own scripts for the force constants", "known_error": "In our test of r²SCAN near 300 K on 44 crystals that are bonded in three dimensions, it lay typically 13% above single crystals' measured values and 50% above polycrystals', and one in ten was off by a factor of 2. None of those was a metal or a magnet, or held hydrogen."}, "notes": ["The crystal is taken as perfectly ordered, and any mixing of its elements on one kind of site, as in a solid solution, would usually lower the conductivity, and greatly if their masses differ widely.", "The conductivity is a mean over directions, for the perfect lattice as it is at 0 K, whether or not that survives to this temperature.", "The force constants were fitted to the forces in 142 randomly displaced supercells, with Born charges found by perturbation theory with PBEsol+U, on the crystal as relaxed in that, with a U of 3.9 eV on Mn.", "The forces are those of the ferromagnetic state that was calculated, at 0 K. Heat that the spins carry is left out, and so is their scattering of phonons. That scattering would lower the lattice's part, above all where the spins are disordered. In our test at 300 K, MnF₂, MnO and MnTe, and NiO and Fe₂O₃ with a U, came out at 0.7 to 1.4 times their measured conductivities, but Cr₂O₃ at 3.4 times.", "The strongest bonds set the cubic forces' share, which says little of a loosely held atom.", "The carriers' medians are weighted by the heat that each mode carries, and that of the free path needn't be the product of the other two. These medians follow whichever modes still carry the heat, so more scattering can raise them.", "The carriers' speed along a direction is only its part that way, and the figures that name no direction are of the mean.", "Branches are counted from the lowest at each wavevector.", "The phonons' mesh has 990 wavevectors, and a listed mode's share of the heat is that of all its equivalent wavevectors together. The modes nearest Γ also stand for the longer waves that the mesh misses, so their shares, and those of the lowest frequencies, depend on the mesh.", "Tunnelling between branches is in the conductivity, and is left out of the shares of the heat and of the medians.", "An element's sites are numbered in the order in which the structure lists them.", "The heat capacity and the diffusivity too are the vibrations' alone.", "Wavevectors q are in the reciprocal axes of the conventional cell.", "The remaining notes are on the crystal's structure and ground state.", "In our tests on oxides, the gap in r²SCAN with a U missed measured ones by 0.5 eV on average, and was about as often too wide as too narrow.", "r²SCAN+U can choose the wrong magnetic order, or give one to a crystal that really has none."], "structure": {"cell": {"a": 8.234, "b": 4.543, "c": 5.825, "beta": 122.88}, "sites": [["Mn", "4c", 0.25, 0.25, 0], ["B", "4e", 0, 0.2352, 0.25], ["O", "4e", 0, 0.5404, 0.25], ["O", "8f", 0.1507, 0.0871, 0.2653]], "relaxed_in": "r²SCAN+U (U = 1.7 eV on Mn)", "starting_structure": "a calculated one from the Materials Project"}, "values": {"conductivity_W_per_m_K": 7.4, "conductivity_by_axis_W_per_m_K": {"a": 5.9, "b": 10, "c": 4.0}, "principal_conductivities_W_per_m_K": [3.8, 8.3, 10], "isotopically_pure_conductivity_W_per_m_K": 7.5, "conductivity_in_100_nm_grains_W_per_m_K": 6.2, "conductivity_by_axis_within_one_100_nm_grain_W_per_m_K": {"a": 5.1, "b": 8.5, "c": 3.4}, "frequency_below_which_heat_is_carried_in_100_nm_grains_cm-1": {"50%": 150, "90%": 329}, "percent_of_heat_by_the_lowest_three_branches_in_100_nm_grains": 64, "lattice_thermal_diffusivity_mm2_per_s": 1.9, "isochoric_heat_capacity_MJ_per_m3_K": 3.83, "heat_carriers": {"median_free_path_nm": 8.9, "median_speed_km_per_s": 4.0, "median_lifetime_ps": 2.2, "percent_of_heat_capacity_that_carries_half_the_heat": 2.3}, "heat_carriers_along_the_best_direction": {"median_speed_km_per_s": 3.2, "median_lifetime_ps": 2.2, "percent_of_heat_capacity_that_carries_half_the_heat": 1.6}, "heat_carriers_along_the_worst_direction": {"median_speed_km_per_s": 2.4, "median_lifetime_ps": 2.3, "percent_of_heat_capacity_that_carries_half_the_heat": 1.1}, "frequency_below_which_heat_is_carried_cm-1": {"50%": 137, "90%": 303}, "percent_of_heat_by_frequency_cm-1": {"0 to 50": 7, "50 to 100": 26, "100 to 150": 24, "150 to 200": 18, "200 to 250": 10, "250 to 300": 5, "300 to 350": 3, "350 to 400": 2, "400 to 450": 2, "over 450": 3}, "percent_of_heat_by_branch": {"1": 18, "2": 26, "3": 25, "4": 6, "5": 4, "6": 3, "7 to 30": 18}, "modes_that_carry_the_most_heat": [{"branch": 3, "at": "q = (0, 1/11, 0)", "equivalent_wavevectors": 2, "frequency_cm-1": 69, "speed_km_per_s": 10, "lifetime_ps": 17, "percent_of_heat": 3.6}, {"branch": 3, "at": "q = (0, 0, 1/9)", "equivalent_wavevectors": 2, "frequency_cm-1": 54, "speed_km_per_s": 7.3, "lifetime_ps": 21, "percent_of_heat": 2.7}, {"branch": 3, "at": "q = (0, 1/11, 1/9)", "equivalent_wavevectors": 4, "frequency_cm-1": 86, "speed_km_per_s": 8.8, "lifetime_ps": 6.0, "percent_of_heat": 1.9}, {"branch": 2, "at": "q = (0, 1/11, 1/9)", "equivalent_wavevectors": 4, "frequency_cm-1": 50, "speed_km_per_s": 4.9, "lifetime_ps": 18, "percent_of_heat": 1.7}, {"branch": 2, "at": "q = (1/5, 1/11, 0)", "equivalent_wavevectors": 4, "frequency_cm-1": 59, "speed_km_per_s": 4.9, "lifetime_ps": 14, "percent_of_heat": 1.4}, {"branch": 3, "at": "q = (1/5, 0, 0)", "equivalent_wavevectors": 2, "frequency_cm-1": 79, "speed_km_per_s": 7.9, "lifetime_ps": 7.0, "percent_of_heat": 1.1}, {"branch": 3, "at": "q = (1/5, 1/11, −1/9)", "equivalent_wavevectors": 4, "frequency_cm-1": 87, "speed_km_per_s": 8.5, "lifetime_ps": 3.2, "percent_of_heat": 1.0}, {"branch": 2, "at": "q = (1/5, 1/11, −1/9)", "equivalent_wavevectors": 4, "frequency_cm-1": 55, "speed_km_per_s": 5.0, "lifetime_ps": 8.6, "percent_of_heat": 0.9}], "heat_capacity_weighted_anharmonic_linewidth_percent_of_frequency": 2.1, "cubic_forces_at_classical_thermal_displacements_percent_of_harmonic": 19, "four_phonon_percent_of_heat_carrying_phonons_scattering": 9, "tunnelling_percent_of_conductivity": 8}, "ground_state": {"method": "r²SCAN+U", "program": "dft", "energy_above_hull_meV_per_atom": 0, "magnetic_order": "ferromagnetic"}, "notes_on_the_results": {"notes": ["The direction of the lowest principal value lies 14° from c.", "The conductivity would be 10% higher without four-phonon scattering, and 1% higher in the relaxation-time approximation.", "Our own correction for the longest sound waves, which phono3py's mesh samples poorly, gives 8% of the conductivity.", "The grains' walls are taken to scatter every phonon. The conductivity in grains includes 0.56 W/(m K) of tunnelling, which was calculated again with the walls' scattering added to the modes' widths. The values by axis within one grain include tunnelling.", "Tunnelling isn't calculated again for the mean values without four-phonon scattering and with one isotope of each element, but is held at 0.56 W/(m K).", "By the fitted force constants, the lowest optical mode at Γ is 191 cm⁻¹, moving the atoms mostly along a, with 82% of its kinetic energy on O (60% on O2 and 22% on O1) and 18% on B; and the lowest mode of the waves that double the cell, at q = (0, 0, 1/2), is 113 cm⁻¹, moving the atoms mostly along a, with 45% of its kinetic energy on O (32% on O2 and 13% on O1), 44% on Mn and 11% on B. A mode can be low because its atoms are heavy, so these shares needn't show which atom is held most loosely.", "A separate calculation of its harmonic spectrum, by frozen waves, found no imaginary mode at its own wavevectors.", "The remaining notes are on the crystal's structure and ground state.", "The gap depends on the magnetic order: on the k-points of the final runs in r²SCAN+U, an order with opposed spins at +7.6 meV per Mn has a gap about 0.5 eV wider than the given order's."]}, "run_times": {"this_property": ["Drawing of randomly displaced supercells: 2 s on 4 vCPUs (AMD EPYC).", "r²SCAN+U single point, 78 runs (spin-polarised): from 15 s (30 atoms, 24 k-points) to 2.8 min (50 atoms, 12 k-points) on 4 vCPUs, summing to 57 min.", "r²SCAN+U single point, 65 runs (spin-polarised): from 7 s (40 atoms, 12 k-points) to 1.9 min (50 atoms, 50 k-points) on 16 vCPUs, summing to 20 min.", "r²SCAN+U single point, 3 runs (50 atoms, spin-polarised): from 4 s to 4 s (both of those: 24 k-points) on one H100 GPU, summing to 12 s.", "PBEsol+U single point, 6 runs (10 atoms, spin-polarised): from 5 s (100 k-points) to 38 s (480 k-points) on 4 vCPUs, summing to 70 s.", "PBEsol+U search for the lowest filling of the orbitals, 2 runs (10 atoms, 30 k-points, spin-polarised, light settings): 3 s each on 4 vCPUs.", "PBEsol+U relaxation (10 atoms, 200 k-points, spin-polarised, 7 steps): 18 s on 4 vCPUs (Intel Xeon 6975P-C).", "PBEsol+U single point with band energies, 3 runs (10 atoms, 400 k-points, spin-polarised): from 18 s (bands at 15 k-points) to 30 s (bands at 376 k-points) on 4 vCPUs, summing to 67 s.", "PBEsol+U DFPT permittivity and Born charges with their ground state (10 atoms, 400 k-points, 1,600-point k-mesh for the field's response in a reduced basis, 2,800-point k-mesh for the sum of the electric susceptibility, spin-polarised): 5.3 min on 16 vCPUs (AMD EPYC).", "phono3py and FourPhonon, phonon Boltzmann transport with three-phonon scattering and randomly sampled four-phonon processes, after a fit of force constants to given forces (10 atoms, 990 three-phonon q-points): 5.2 min on 16 vCPUs (AMD EPYC).", "Together these used 12 vCPU-hours and 12 s of an H100."]}}